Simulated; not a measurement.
{"series": "CCHCCHC*, on the clean faces of conductors", "what_changes": "the face", "about": "These values are gathered from the members' own records, and the series may have further members that aren't given here. A pair of members is compared in the methods that have both. The methods disagree on it if two put it in opposite orders, each by more than any stated margin, and it's otherwise too close to tell if one is within that margin. Signs are counted likewise. A percentage is null where the mean size is within the margin. Agreement between methods doesn't show that they're right.", "quantities": [{"quantity": "the energy of 5 CH4(g) → CCHCCHC* + 9 H2(g), in eV", "methods_and_checks": ["Plane-wave PAW DFT. rev-vdW-DF2 made the structures and vibrations, from starts that learned potentials proposed, and r²SCAN+rVV10, optB88-vdW and RPBE are single points on those structures. optB88-vdW is close kin to rev-vdW-DF2, so their agreement shows little, and RPBE has no dispersion, so it binds large fragments too weakly. A star marks what is adsorbed. Each fragment is alone in its cell on a clean face, where a film that grows is crowded and rough. Energies are electronic, with no zero-point energy unless they say so. Against 9 binding energies of H, O and small molecules on Ru, Rh and Ir, derived from measurements, the mean absolute error was 0.33 eV (29% of the mean size) in rev-vdW-DF2, 0.49 (43%) in r²SCAN+rVV10, 0.33 (29%) in optB88-vdW and 0.29 (25%) in RPBE. In rev-vdW-DF2, all of them were too strong. RPBE's error is mostly that of NH₃ and two alkanes, which it binds too weakly or not at all. In rev-vdW-DF2, 7 differences between them of over 0.2 eV (0.61 on average) were 25% off, and 100% had the right sign. So rev-vdW-DF2 missed our pass mark (0.2 eV and 25%, with differences under 50% off and 85% right in sign). Trends between faces are barely tested. No measured case had a halogen, a precursor or a large ligand, or was on Mo or a compound."], "members": [{"member": "Co(0001)", "note": "It changes the cell's moment by -4.6 μB in rev-vdW-DF2, but by -2.6 in r²SCAN+rVV10, so their magnetic states may differ.", "rev-vdW-DF2": 6.14, "r²SCAN+rVV10": 7.6, "optB88-vdW": 6.3, "RPBE": 8.16}, {"member": "Ni(111)", "rev-vdW-DF2": 6.32, "r²SCAN+rVV10": 7.12, "optB88-vdW": 6.45, "RPBE": 8.17}, {"member": "Rh(111)", "rev-vdW-DF2": 5.83, "r²SCAN+rVV10": 6.33, "optB88-vdW": 6.02, "RPBE": 7.58}, {"member": "Ru(0001)", "rev-vdW-DF2": 4.98, "r²SCAN+rVV10": 5.56, "optB88-vdW": 5.2, "RPBE": 6.76}, {"member": "Ru(10-11)", "rev-vdW-DF2": 4.54, "r²SCAN+rVV10": 5.09, "optB88-vdW": 4.84, "RPBE": 6.34}], "agreement": {"margin": 0.05, "all methods but RPBE": {"on_each_member's_sign": {"agree": 5, "disagree": 0}, "on_each_pair's_order": {"agree": 9, "disagree": 1}}, "all methods": {"on_each_member's_sign": {"agree": 5, "disagree": 0}, "on_each_pair's_order": {"agree": 9, "disagree": 1}}, "r²SCAN+rVV10 against rev-vdW-DF2": {"on_each_member's_sign": {"agree": 5, "disagree": 0}, "on_each_pair's_order": {"agree": 9, "disagree": 1}, "mean_difference": 0.778, "mean_absolute_difference_as_percent_of_the_mean_size": 14.0, "mean_absolute_difference_in_changes_between_members_as_percent_of_their_mean_size": 46.0}, "optB88-vdW against rev-vdW-DF2": {"on_each_member's_sign": {"agree": 5, "disagree": 0}, "on_each_pair's_order": {"agree": 10, "disagree": 0}, "mean_difference": 0.2, "mean_absolute_difference_as_percent_of_the_mean_size": 3.6, "mean_absolute_difference_in_changes_between_members_as_percent_of_their_mean_size": 8.5}, "RPBE against rev-vdW-DF2": {"on_each_member's_sign": {"agree": 5, "disagree": 0}, "on_each_pair's_order": {"agree": 9, "disagree": 0, "too_close_to_tell": 1}, "mean_difference": 1.84, "mean_absolute_difference_as_percent_of_the_mean_size": 33.1, "mean_absolute_difference_in_changes_between_members_as_percent_of_their_mean_size": 12.9}}}]}